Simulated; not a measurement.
{"formula": "Ge", "space_group": "P6_3/mmc", "property": "point defect", "of": {"defect": "interstitial H"}, "method": {"name": "HSE06 supercell at one k-point, with the atoms held where r²SCAN left them after a search in PBEsol, and corrected for its size", "program": "VASP 6.6.1, with our DFT code for the band gap and the permittivities, our DFT code for the step to the valence-band top, and pydefect 0.10.1 for the correction", "known_error": "Hydrogen's levels were 0.09 eV from measured ones on average in eight semiconductors. Any check of this hybrid's levels against measurement, here or in the notes, used r²SCAN's step from the supercell's highest filled level to the valence-band top. None was repeated with the hybrid's own step, which is used here. That step is calculated in our DFT code, and is taken to be the same in VASP."}, "notes": ["Charges from +1 to −1 were calculated, in a supercell of 56 atoms whose images lie 10.6 Å apart. There, at one mean-value k-point, away from Γ, VASP relaxed 13 defect structures with PBEsol, and then, with r²SCAN, the best at each charge that the defect held. A relaxation stops, often at its first step in the second functional, once it is predicted to gain under 4 meV more in the first or 8 meV in the second, and that gain is counted. One that runs out of steps may have up to 50 meV left. The size correction (after Kumagai and Oba) uses a static permittivity of 14.6 to 15.7 by axis, from our DFT code's perturbation theory with r²SCAN. That functional gives this crystal a direct gap of only 0.27 eV, so the permittivity is a rough one, from a coarse k-mesh that avoids the points of high symmetry.", "Only the nearest neighbours are listed, so longer bonds may be left out."], "caution": "The crystal's structure or ground state is in some doubt; see the notes after the results.", "structure": {"cell": {"a": 4.004, "c": 13.144}, "sites": [["Ge", "4e", 0, 0, 0.0932], ["Ge", "4f", "1/3", "2/3", 0.1559]], "relaxed_in": "r²SCAN", "starting_structure": "a calculated one from the Materials Project"}, "values": {"host_band_gap_eV": 0.57, "stable_charges": [1, -1], "transition_levels": [{"charges": "+1/-1", "above_valence_band_eV": 0.27, "below_conduction_band_eV": 0.3}]}, "ground_state": {"method": "r²SCAN", "program": "our DFT code", "energy_above_hull_meV_per_atom": 8, "magnetic_order": "none"}, "notes_on_the_results": {"notes": ["VASP then ran HSE06 on two of the defect's structures and on the perfect cell, with the atoms held. Those are the states that were stable in r²SCAN or might become so, and the hybrid hasn't tested any other charge. The valence-band top is the perfect cell's highest level, moved by HSE06's own step from its k-point to the true top, and the gap of 0.6 eV is HSE06's by our DFT code. The step from the perfect cell's highest filled level to the valence-band top is 0.52 eV, by two HSE06 runs in our DFT code on r²SCAN's structures: the perfect supercell at its one k-point, and the crystal's own cell on a k-mesh. Having only one k-point shifts that level, usually downwards through the exact exchange, and counting the step from it cancels that error.", "As the Fermi level rises through the gap, the defect's charge goes from +1 to −1. (+1/−1) lies 0.27 eV above the valence-band top and 0.30 eV below the conduction-band bottom. It takes more than one electron at once (negative U), and there the charge 0 lies 0.25 eV higher by a hydrogen-like estimate.", "Counting from the valence-band top, the study from r²SCAN's energies, in the same gap, has (+1/−1) at 0.20 eV.", "At a charge of +1, it has 2 Ge at 1.64 Å. At a charge of −1, it has 1 Ge at 1.65 Å.", "The remaining notes are on the crystal's structure and ground state.", "Another structure of this formula, a measured one (COD 9011999) in space group Fd-3m, lies 7 meV per atom below the crystal.", "In r²SCAN, a gap as narrow as this crystal's is often half the real one, or less."]}, "run_times": {"this_property": ["Our DFT code, r²SCAN single point (8 atoms, 72 k-points): 5 s on 4 vCPUs (AMD EPYC).", "Our DFT code, HSE06 single point with band energies, 2 runs (8 atoms, 98 k-points): 35 s (bands at 1 k-point) and 49 s (bands at 3 k-points) on 16 vCPUs (AMD EPYC).", "Our DFT code, r²SCAN single point with band energies (8 atoms, 147 k-points, bands at 4 k-points): 6 s on 4 vCPUs (AMD EPYC).", "Our DFT code, r²SCAN DFPT permittivity and Born charges with their ground state (8 atoms, 72 k-points): 4.7 min on 4 vCPUs (AMD EPYC).", "Our DFT code, r²SCAN DFPT Γ-point phonons with their ground state (8 atoms, 72 k-points): 3.4 min on 16 vCPUs (AMD EPYC).", "pydefect, finite-size charge corrections, 15 runs: 2 to 4 s each on 4 vCPUs, summing to 45 s.", "Our DFT code, HSE06 single point of the perfect supercell for the step to the valence-band top (56 atoms, 1 k-point): 56 s on 16 vCPUs (Intel Xeon).", "Our DFT code, HSE06 single point with band edges for the step to the valence-band top (8 atoms, 98 k-points): 33 s on 16 vCPUs (Intel Xeon).", "Its runs, timed or not, include those on the perfect crystal, and the semilocal search for the defect's structures."]}}